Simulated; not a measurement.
{"formula": "Zr4C3N", "space_group": "Pm-3m", "property": "electron–phonon coupling and superconductivity", "method": {"name": "Harmonic phonons and their coupling to the electrons by linear response in r²SCAN, without spin–orbit coupling, and then the isotropic Eliashberg equations, with an assumed μ* of 0.13, the conventional value (arXiv:cond-mat/9604124), which we take at the phonons' root mean square energy", "program": "dft", "known_error": "In our tests on 39 superconductors it gave 0.3 to 5.5 times the measured transition temperature, and typically 1.3 times, on 20 its λ was typically 1.5 times the value inferred from experiment, and a few metals that hardly superconduct, or don't, got transitions of up to 12 K."}, "notes": ["The mesh of phonons stands for a supercell 14 Å wide. The electrons' smearing of 0.4 eV, with which the phonons were calculated, can hide a weak charge-density wave. For the sums over the Fermi surface, the phonons and their coupling were interpolated onto a much denser mesh.", "Our own script gets the gap at 0 K, which is Δ and not 2Δ, from the isotropic transition by Mitrović's fit, the coherence length from that gap, and the penetration depth from λ and the plasma energy, as means over directions for a crystal without defects."], "caution": "Some of these results are doubtful; see the notes after them.", "values": {"electron_phonon_coupling_lambda": 0.37, "lambda_by_the_element_that_moves": {"Zr": 0.17, "C": 0.15, "N": 0.05}, "three_lowest_branches_share_of_lambda_percent": 16, "most_strongly_coupled_share_of_the_zone_that_gives_half_of_lambda_percent": 34, "superconducting_temperature_K": 0.41, "superconducting_temperature_at_other_mu_star_K": {"0.10": 1.1, "0.16": 0.1}, "superconducting_temperature_anisotropic_K": 0.4, "superconducting_temperature_by_mcmillans_formula_K": 0.49, "superconducting_temperature_by_allen_and_dynes_formula_K": 0.5, "superconducting_gap_meV": 0.062, "london_penetration_depth_nm": 49, "coherence_length_nm": 1900, "sommerfeld_coefficient_with_phonon_enhancement_mJ_per_K2_per_mol_of_formula_units": 4.8, "states_of_both_spins_at_fermi_level_per_eV_per_atom": 0.18, "plasma_energy_eV": 4.7, "root_mean_square_fermi_speed_1e6_m_per_s": 0.77, "coupling_weighted_logarithmic_mean_phonon_energy_meV": 41, "coupling_weighted_root_mean_square_phonon_energy_meV": 50, "lambda_times_mean_square_phonon_energy_meV2": 940, "phonon_energy_below_which_half_of_lambda_lies_meV": 56, "highest_phonon_energy_meV": 86}, "structure": {"cell": {"a": 4.68}, "sites": [["Zr", "1a", 0, 0, 0], ["Zr", "3c", 0, 0.5, 0.5], ["C", "3d", 0.5, 0, 0], ["N", "1b", 0.5, 0.5, 0.5]], "relaxed_in": "r²SCAN", "starting_structure": "a calculated one from the Alexandria database"}, "ground_state": {"method": "r²SCAN", "program": "dft", "energy_above_hull_meV_per_atom": 0, "magnetic_order": "none"}, "notes_on_the_results": {"notes": ["The anisotropic transition temperature is from equations that let the gap vary over the Fermi surface, and follow the density of states away from the Fermi level. At a quarter of that temperature, the middle 90% of the states at the Fermi level have gaps of 0.045 to 0.068 meV, a spread of 38% of their mean. With a transition under 1 K, that spread is unsure, and isn't among the values.", "With an eighth of the points on the mesh for the Fermi surface, λ comes out within 1%, and the transition within 0.1 K. The full mesh's density of states is within 3% of the converged one. The phonons' own mesh wasn't refined. The phonons were calculated directly at none of the wavevectors that would double the primitive cell, so an instability there could be missed."]}, "run_times": {"this_property": ["r²SCAN single point, 2 runs (8 atoms): 5 s (5×5×5 k-mesh) and 8 s (864 k-points) on 4 vCPUs (AMD EPYC).", "r²SCAN relaxation (8 atoms, 500 k-points, 2 steps): 8 s on 4 vCPUs (AMD EPYC).", "r²SCAN DFPT electron–phonon coupling with its ground state, Boltzmann resistivity and Eliashberg equations (8 atoms, 6×6×6 k-mesh, 3×3×3 q-mesh, 18×18×18 fine k- and q-mesh): 6.7 min on 16 vCPUs (AMD EPYC).", "Together these used 1.8 vCPU-hours."]}}